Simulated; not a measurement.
{"formula": "La3InS6", "space_group": "P2_12_12", "property": "surface energy and band edges", "of": {"face": "(2 1 0)", "terminations": ["S, with La at 0.23 Å beneath it as cut", "S, with LaS2 at 0.17 Å beneath it as cut"]}, "method": {"name": "r²SCAN on a slab", "program": "dft"}, "notes": ["The cut breaks 14.0 La–S (2.88 to 3.22 Å) and 2.0 In–S (2.45 to 2.62 Å) bonds per nm², for the two new faces together.", "The slab's two sides differ, so its energy and stress are their means, and any pair of numbers is in the order of the terminations.", "The slab is bare and stoichiometric. A learned potential (PET-OMat) chose its cut.", "The remaining notes are on the crystal's structure and ground state.", "The gap in r²SCAN is typically 20 to 30% too narrow, by our tests."], "caution": "Some of these results are doubtful; see the notes after them.", "structure": {"cell": {"a": 14.012, "b": 17.003, "c": 4.09}, "sites": [["La", "4c", 0.0355, 0.2203, 0.2474], ["La", "4c", 0.1914, 0.6421, 0.2463], ["La", "4c", 0.2486, 0.3899, 0.2427], ["In", "2a", 0, 0, 0.9244], ["In", "2b", 0, 0.5, 0.7462], ["S", "4c", 0.0193, 0.3984, 0.2461], ["S", "4c", 0.103, 0.912, 0.2628], ["S", "4c", 0.1058, 0.1068, 0.7489], ["S", "4c", 0.114, 0.7432, 0.7476], ["S", "4c", 0.1767, 0.2823, 0.7447], ["S", "4c", 0.1861, 0.5168, 0.7459]], "relaxed_in": "r²SCAN", "starting_structure": "a measured one from the Crystallography Open Database", "slab": {"atoms": 120, "thickness_A": 19.4, "surface_cell": {"a": 4.09, "b": 36.78, "gamma": 90.0}}}, "values": {"mean_surface_energy_J_per_m2": null, "ionisation_energy_eV": null, "electron_affinity_eV": null}, "ground_state": {"method": "r²SCAN", "program": "dft", "energy_above_hull_meV_per_atom": 0, "magnetic_order": "none"}, "notes_on_the_results": {"notes": ["As cut, the slab has an electric field inside, from a polar cut or from charge that passes between its sides, and it wasn't relaxed. Another termination of this face needn't have one. Such a field tilts a slab's levels, and makes its energy depend on its thickness. So its figures are unreliable, and none is given as a value."], "on_the_method": {"known_error": "None applies, since it gives no value."}}, "run_times": {"this_property": ["The learned potential PET-OMat, first guess at the structure, which DFT may not use (40 atoms): 11 s on 4 vCPUs (AMD EPYC).", "The learned potential PET-OMat, screening and relaxations of candidate slabs, 5 runs: from 96 s (at most 128 atoms, 1 face) to 8.1 min (at most 128 atoms, 12 faces) on 16 vCPUs, summing to 16 min.", "r²SCAN relaxation in a fixed cell, 5 runs (4 k-points, cell with vacuum): from 32 s (40 atoms, 5 steps) to 4.4 min (160 atoms, 7 steps) on 16 vCPUs (AMD EPYC), summing to 10 min.", "r²SCAN single point, 19 runs: from 19 s (40 atoms, 20 k-points) to 6.4 min (80 atoms, 42 k-points, cell with vacuum) on 16 vCPUs (AMD EPYC), summing to 34 min.", "r²SCAN single point (40 atoms, 15 k-points): 40 s on 4 vCPUs (AMD EPYC).", "r²SCAN single point, 3 runs (cell with vacuum): from 6.0 min (120 atoms, 28 k-points) to 8.3 min (160 atoms, 21 k-points) on 32 vCPUs (AMD EPYC), summing to 20 min.", "r²SCAN single point with band energies, 3 runs: from 21 s (40 atoms, 24 k-points, bands at 1 k-point) to 7.0 min (160 atoms, 6 k-points, bands at 14 k-points, cell with vacuum) on 16 vCPUs (AMD EPYC), summing to 11 min.", "r²SCAN single point with band energies (40 atoms, 10 k-points, bands at 1 k-point): 38 s on 4 vCPUs (AMD EPYC).", "HSE06 single point (40 atoms, 6 k-points): 37 s on 32 vCPUs (AMD EPYC).", "HSE06 single point (80 atoms, 2 k-points, cell with vacuum): 2.5 min on 16 vCPUs (AMD EPYC).", "Together these used 31 vCPU-hours.", "These runs were for 6 cuts of its faces together."]}}